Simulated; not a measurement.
{"formula": "Y3NS3", "space_group": "Pnma", "property": "electric field gradients and quadrupole couplings", "method": {"name": "r²SCAN", "program": "dft", "known_error": "In our tests on 74 crystals, 83 quadrupole couplings of various elements lay typically 10% from the measured ones, and within 25% four times in five, though small ones can be far off."}, "notes": ["The gradients are for atoms at rest. Vzz is the tensor's principal value of largest size. A coupling is the size of eQVzz/h, for the isotope's tabulated quadrupole moment Q (Stone, IAEA, INDC(NDS)-0833, 2021). A site's number counts its element's sites in the structure's order.", "The remaining notes are on the crystal's structure and ground state.", "The gap in r²SCAN is typically 20 to 30% too narrow, by our tests."], "caution": "Some of these results are doubtful; see the notes after them.", "values": {"sites": {"Y1": {"Vzz_1e21_V_per_m2": 9.65, "asymmetry": 0.92}, "Y2": {"Vzz_1e21_V_per_m2": -8.12, "asymmetry": 0.05}, "Y3": {"Vzz_1e21_V_per_m2": -3.79, "asymmetry": 0.72}, "N": {"Vzz_1e21_V_per_m2": 1.15, "asymmetry": 0.79, "Vzz_axis": "towards a neighbouring Y", "isotope": "14N", "quadrupole_coupling_size_MHz": 0.567, "highest_NQR_line_MHz": 0.537}, "S1": {"Vzz_1e21_V_per_m2": 0.59, "asymmetry": 0.3, "isotope": "33S", "quadrupole_coupling_size_MHz": 0.995, "highest_NQR_line_MHz": 0.505}, "S2": {"Vzz_1e21_V_per_m2": -2.31, "asymmetry": 0.03, "isotope": "33S", "quadrupole_coupling_size_MHz": 3.87, "highest_NQR_line_MHz": 1.93}, "S3": {"Vzz_1e21_V_per_m2": -2.45, "asymmetry": 0.28, "isotope": "33S", "quadrupole_coupling_size_MHz": 4.11, "highest_NQR_line_MHz": 2.08}}}, "structure": {"cell": {"a": 11.947, "b": 3.82, "c": 12.906}, "sites": [["Y", "4c", 0.0486, 0.25, 0.1419], ["Y", "4c", 0.0644, 0.25, 0.6324], ["Y", "4c", 0.2101, 0.25, 0.8589], ["N", "4c", 0.033, 0.25, 0.798], ["S", "4c", 0.0947, 0.25, 0.4033], ["S", "4c", 0.2764, 0.25, 0.1919], ["S", "4c", 0.3673, 0.25, 0.4904]], "relaxed_in": "r²SCAN", "starting_structure": "a calculated one from the Alexandria database"}, "ground_state": {"method": "r²SCAN", "program": "dft", "energy_above_hull_meV_per_atom": 9, "magnetic_order": "none"}, "notes_on_the_results": {"notes": ["By Löwdin's projections, N's p orbital along the axis of Vzz holds 1.40 electrons, and the two across it 1.43 each on average. These counts move charge from anions to cations, so they compare only between sites with like neighbours, and to about 0.03 electron. In our tests an imbalance of under 0.2 electron followed the gradient poorly.", "Where the asymmetry is near 1, Vzz's sign and axis say little.", "The remaining notes are on the crystal's structure and ground state.", "Learned potentials relaxed some other structures of this formula and put them higher, and DFT didn't calculate them, so one may still be lower."]}, "run_times": {"this_property": ["r²SCAN single point with electric field gradients (28 atoms, 84 k-points): 14 s on 16 vCPUs (AMD EPYC).", "r²SCAN single point (28 atoms, 84 k-points): 18 s on 16 vCPUs (AMD EPYC).", "Together these used 8.5 vCPU-minutes."]}}